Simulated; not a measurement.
{"material": "amorphous SiO₂/largely crystalline HfO₂ with an oxide layer of 75% Sc and 25% Nb", "family": "dipole layers between amorphous silica and largely crystalline hafnia", "design": {"dopant": "Sc", "codopant": "Nb", "share": 25}, "added_cations_1e14_per_cm2": {"Nb": 1.81, "Sc": 5.44}, "method": "Learned potentials made this structure. NEP89 quenched the two films, and PET-MAD relaxed them, and then, with every mass set to 25 u, melted the middle of the stack at 5000 K, held it at 3200 K for 4.5 ps, cooled it to 1400 K in 9 ps and then to 100 K, and relaxed it. r²SCAN at 500 eV (PAW, Γ point, dipole correction) then relaxed it for up to 12 steps, towards 0.12 eV/Å. Atoms tagged 0 stayed where the potentials put them, and those tagged 2 moved as one body. The undoped stacks' and crystalline oxides' values were calculated beforehand in the DFT code, with the same PAW files. A threshold shift is the vacuum step of a blank, which is the same stack with a layer of HfO₂, less this stack's.", "check_against_measurements": "This method missed its check: for six elements, differences between mean shifts were 0.32 V off, where 0.25 was allowed and predicting no change gives 0.44. That supports a large change's direction, and not its size. The other quantities are unchecked. No measured shift was compared for Nb. Measured with Sc alone, in other stacks: −0.05 V for a whole film of its oxide, with fixed charge taken out (Adachi et al., ECS Transactions 11(4), 157, 2007).", "limits": "There is no silicon channel, gate metal or fixed charge, and the layer was put at the interface by hand. The potentials have no explicit long-range electrostatics. PET-MAD's energies favour large dipoles more than r²SCAN's do, so it probably exaggerates differences between layers. The slab's free faces can set its gap. The melt's height is fixed by an assumed volume for each oxide, which the added thickness mostly repeats.", "note": "This is one small glass. Its step scatters from glass to glass by 0.6 to 1.2 V, depending on the layer, so only the mean of many is a prediction. A state's shares are as the DFT code divides it among the atoms, and another division would give other shares.", "zero_of_the_shifts": "The blank only adds HfO₂ to HfO₂, which should shift nothing, yet its vacuum step lies 0.26 ± 0.05 V from that of the stack with no layer, for an unknown cause. So the zero of these shifts is unsure by about that much, and those from the blank were mostly more negative than the measured ones. This layer's mean shift is negative from the blank and positive from the stack with no layer, so the calculation doesn't show which way it moves a threshold.", "threshold_shift_of_all_cells_V": {"mean": -0.209, "standard_error": 0.058, "cells": 128, "mean_from_the_stack_with_no_layer": 0.055}, "r2SCAN": {"vacuum_step_hafnia_less_silica_eV": -2.013, "slab_gap_eV": 4.223, "highest_filled_state_shares": {"Si": 0.03, "O": 0.96, "Hf": 0.0, "Sc": 0.01, "Nb": 0.0}, "lowest_empty_state_shares": {"Si": 0.0, "O": 0.4, "Hf": 0.56, "Sc": 0.03, "Nb": 0.02}, "threshold_shift_V": 0.096, "largest_force_left_eV_per_angstrom": 0.286, "dopants": {"Nb": {"effective_coordination_number": 4.17, "oxygen_bond_angstrom": 1.897, "share_of_its_oxygens_on_Si": 0.33, "share_of_its_oxygens_on_Hf": 0.33}, "Sc": {"effective_coordination_number": 4.82, "oxygen_bond_angstrom": 2.063, "share_of_its_oxygens_on_Si": 0.31, "share_of_its_oxygens_on_Hf": 0.69}}, "Si_O_Si_bridges": 42, "oxygens_on_one_Si": 12, "O_O_bonds": 0}, "structure_from_the_learned_potentials": {"cell_angstrom": [10.5, 10.5, 29.0], "elements": "Si Si O O Si O Si O O O O O Si O O O Si O O O O Si O O Si O O O O O Si O O O O O O Si O O Si O O O Si O O O O O O Si O Si O O O Si O Si Si O Si Si Si Si Si O Si O Si O O O O Hf O Hf O O Hf O O Hf Hf Hf O Hf Hf O Hf O O O O O O O O Hf Hf O O O Hf Hf O Hf O O O O O Hf O O Hf Hf O O O Hf O O O O O Hf O O O Hf Hf O O O O Hf Hf Hf O O O O Sc Nb O Sc O O O O O O O O O O Sc O O Nb Sc Sc Sc O", "tags": "1110110010101001010011110011100110001110111001110010000001111010000001102221222211111211211112222121222122122211211222111121112111222122112121211111111111111111111111", "positions_angstrom": [[9.534, 7.517, 11.624], [8.705, 1.234, 10.761], [9.341, 7.734, 10.02], [8.092, 8.083, 7.758], [0.169, 2.654, 9.127], [0.105, 8.635, 12.173], [3.524, 4.917, 7.783], [3.116, 3.634, 6.839], [0.672, 9.294, 14.615], [4.098, 6.416, 5.292], [4.366, 3.89, 11.48], [0.769, 2.7, 5.862], [1.269, 8.513, 13.305], [2.774, 8.664, 6.261], [2.64, 6.227, 7.424], [7.746, 1.537, 9.532], [5.498, 5.743, 5.924], [0.412, 3.854, 10.154], [1.29, 6.825, 5.336], [4.812, 10.078, 5.856], [5.965, 1.73, 11.674], [4.099, 5.252, 10.598], [7.885, 10.462, 11.445], [3.574, 1.444, 10.706], [6.309, 0.128, 6.05], [5.06, 5.32, 7.43], [7.428, 5.417, 11.39], [3.012, 6.059, 11.487], [3.31, 4.598, 9.324], [6.863, 2.955, 7.493], [2.055, 2.389, 6.818], [5.051, 1.782, 9.07], [4.706, 5.668, 17.891], [10.346, 6.828, 7.677], [1.585, 2.335, 8.377], [8.13, 5.674, 8.771], [4.416, 3.962, 19.933], [6.248, 0.113, 11.69], [4.915, 0.47, 16.284], [6.619, 6.899, 5.868], [10.014, 10.402, 14.787], [10.057, 1.024, 13.64], [2.775, 9.084, 12.982], [3.594, 10.123, 8.291], [2.75, 7.057, 6.03], [6.29, 3.612, 9.867], [5.425, 5.985, 9.97], [8.112, 7.622, 12.463], [6.418, 1.572, 5.29], [9.166, 7.465, 5.436], [5.713, 10.038, 13.081], [3.431, 10.082, 6.684], [10.021, 4.987, 5.925], [7.791, 7.989, 6.15], [2.642, 0.963, 6.32], [6.151, 4.342, 5.316], [6.517, 0.387, 7.635], [9.556, 2.546, 13.275], [8.53, 9.742, 14.972], [4.204, 0.386, 9.626], [4.996, 2.6, 10.716], [9.66, 3.036, 7.846], [6.874, 5.147, 9.879], [9.029, 7.041, 8.597], [10.364, 6.546, 6.066], [6.956, 3.012, 5.86], [6.589, 1.735, 8.52], [8.534, 3.008, 5.463], [9.867, 3.431, 6.271], [10.142, 1.311, 9.967], [6.974, 6.448, 12.563], [7.341, 9.453, 5.597], [6.067, 7.375, 23.703], [8.46, 9.124, 21.696], [3.26, 0.374, 23.651], [5.547, 7.548, 18.246], [5.738, 2.125, 21.892], [9.876, 0.371, 22.182], [6.067, 0.375, 23.704], [3.21, 9.126, 21.694], [0.47, 7.356, 18.473], [1.679, 6.966, 13.637], [1.859, 7.362, 19.934], [3.012, 2.142, 19.586], [8.336, 5.605, 19.68], [7.211, 9.124, 23.281], [9.599, 3.91, 20.078], [8.339, 2.1, 19.577], [4.625, 7.375, 22.177], [7.024, 5.665, 14.038], [2.9, 9.174, 19.604], [2.188, 1.816, 17.485], [4.361, 7.306, 19.984], [5.738, 5.624, 21.891], [3.209, 2.126, 21.694], [0.818, 0.371, 23.707], [3.209, 5.628, 21.695], [3.917, 5.384, 14.237], [8.508, 3.875, 23.656], [5.687, 3.803, 18.045], [1.963, 5.622, 23.282], [6.067, 3.876, 23.705], [0.488, 9.123, 21.894], [4.622, 3.55, 16.152], [7.212, 5.624, 23.282], [1.963, 2.122, 23.282], [1.671, 5.771, 17.972], [7.212, 2.123, 23.282], [0.817, 3.872, 23.71], [3.258, 3.874, 23.65], [7.113, 7.243, 19.465], [1.499, 9.078, 18.058], [8.459, 2.126, 21.697], [5.659, 0.334, 18.351], [4.353, 9.16, 18.16], [3.259, 7.375, 23.653], [9.875, 7.372, 22.182], [4.626, 3.875, 22.178], [4.387, 0.345, 20.038], [7.152, 3.97, 19.429], [7.173, 1.958, 17.748], [3.054, 5.601, 19.51], [0.487, 5.622, 21.895], [6.391, 7.247, 16.402], [8.499, 2.983, 14.482], [1.858, 0.483, 19.741], [0.487, 2.123, 21.897], [8.129, 8.335, 16.27], [1.887, 3.795, 19.56], [9.616, 0.236, 19.909], [0.819, 7.372, 23.706], [1.964, 9.121, 23.281], [9.875, 3.872, 22.183], [9.171, 6.824, 15.631], [8.508, 7.375, 23.656], [8.508, 0.373, 23.654], [6.936, 9.259, 17.887], [8.287, 9.163, 19.567], [4.627, 0.376, 22.179], [8.555, 4.982, 15.342], [5.738, 9.125, 21.891], [7.1, 0.4, 19.822], [8.459, 5.626, 21.697], [9.58, 5.78, 18.189], [0.993, 4.772, 11.764], [3.659, 1.894, 16.196], [8.762, 2.396, 11.879], [0.303, 4.118, 18.235], [5.443, 6.974, 12.477], [0.239, 3.614, 13.198], [3.09, 1.234, 14.624], [9.623, 7.469, 20.094], [9.403, 8.748, 17.84], [7.029, 4.606, 16.57], [4.593, 2.108, 18.253], [5.344, 10.006, 10.405], [10.156, 6.08, 11.88], [9.844, 2.161, 18.258], [5.423, 5.63, 15.495], [4.319, 7.952, 14.796], [10.214, 0.674, 16.221], [3.649, 6.944, 13.345], [8.858, 2.183, 16.422], [4.193, 9.939, 14.249], [0.547, 0.399, 18.155], [9.887, 3.895, 16.401]]}, "structure_after_r2SCAN": {"cell_angstrom": [10.5, 10.5, 29.0], "elements": "Si Si O O Si O Si O O O O O Si O O O Si O O O O Si O O Si O O O O O Si O O O O O O Si O O Si O O O Si O O O O O O Si O Si O O O Si O Si Si O Si Si Si Si Si O Si O Si O O O O Hf O Hf O O Hf O O Hf Hf Hf O Hf Hf O Hf O O O O O O O O Hf Hf O O O Hf Hf O Hf O O O O O Hf O O Hf Hf O O O Hf O O O O O Hf O O O Hf Hf O O O O Hf Hf Hf O O O O Sc Nb O Sc O O O O O O O O O O Sc O O Nb Sc Sc Sc O", "tags": "1110110010101001010011110011100110001110111001110010000001111010000001102221222211111211211112222121222122122211211222111121112111222122112121211111111111111111111111", "positions_angstrom": [[9.718, 7.548, 11.539], [8.793, 1.125, 10.672], [9.355, 7.796, 9.983], [8.092, 8.083, 7.758], [0.172, 2.609, 9.104], [0.313, 8.632, 12.091], [3.524, 4.917, 7.783], [3.116, 3.634, 6.839], [1.439, 9.438, 14.293], [4.098, 6.416, 5.292], [4.418, 3.716, 11.468], [0.769, 2.7, 5.862], [1.647, 8.43, 13.004], [2.774, 8.664, 6.261], [2.64, 6.227, 7.424], [7.785, 1.511, 9.505], [5.498, 5.743, 5.924], [0.443, 3.704, 10.25], [1.29, 6.825, 5.336], [4.812, 10.078, 5.856], [6.123, 1.561, 11.642], [4.205, 5.123, 10.635], [8.06, 10.294, 11.288], [3.705, 1.232, 10.809], [6.309, 0.128, 6.05], [5.06, 5.32, 7.43], [7.667, 5.316, 11.328], [3.195, 5.872, 11.645], [3.344, 4.616, 9.344], [6.863, 2.955, 7.493], [2.055, 2.389, 6.818], [5.051, 1.76, 9.093], [5.591, 5.528, 17.764], [10.346, 6.828, 7.677], [1.585, 2.335, 8.377], [8.13, 5.674, 8.771], [5.348, 3.849, 19.809], [6.43, -0.062, 11.537], [5.703, 0.416, 16.185], [6.619, 6.899, 5.868], [10.714, 10.42, 14.63], [10.635, 1.133, 13.544], [3.088, 8.877, 12.4], [3.594, 10.123, 8.291], [2.75, 7.057, 6.03], [6.375, 3.53, 9.893], [5.528, 5.891, 10.067], [8.375, 7.516, 12.487], [6.418, 1.572, 5.29], [9.166, 7.465, 5.436], [5.94, 9.771, 12.881], [3.431, 10.082, 6.684], [10.021, 4.987, 5.925], [7.791, 7.989, 6.15], [2.642, 0.963, 6.32], [6.151, 4.342, 5.316], [6.517, 0.387, 7.635], [9.689, 2.44, 13.264], [9.298, 9.634, 14.801], [4.281, 0.284, 9.615], [5.098, 2.444, 10.751], [9.66, 3.036, 7.846], [6.967, 5.066, 9.885], [9.029, 7.041, 8.597], [10.364, 6.546, 6.066], [6.956, 3.012, 5.86], [6.589, 1.735, 8.52], [8.534, 3.008, 5.463], [9.867, 3.431, 6.271], [10.2, 1.21, 9.86], [7.325, 6.264, 12.59], [7.341, 9.453, 5.597], [7.026, 7.261, 23.527], [9.418, 9.01, 21.52], [4.218, 0.26, 23.475], [6.428, 7.425, 18.07], [6.697, 2.011, 21.716], [10.835, 0.257, 22.005], [7.025, 0.261, 23.528], [4.168, 9.012, 21.518], [1.39, 7.235, 18.263], [1.938, 6.935, 13.599], [2.79, 7.24, 19.731], [3.914, 2.057, 19.436], [9.295, 5.474, 19.498], [8.169, 9.01, 23.105], [10.563, 3.817, 19.911], [9.228, 1.972, 19.444], [5.584, 7.261, 22.001], [7.65, 5.372, 13.941], [3.788, 9.068, 19.439], [3.034, 1.767, 17.369], [5.301, 7.198, 19.828], [6.697, 5.51, 21.715], [4.168, 2.012, 21.518], [1.776, 0.257, 23.531], [4.168, 5.514, 21.518], [4.314, 5.402, 14.629], [9.466, 3.762, 23.479], [6.642, 3.665, 17.915], [2.921, 5.508, 23.106], [7.025, 3.762, 23.529], [1.446, 9.009, 21.718], [5.556, 3.412, 16.011], [8.171, 5.51, 23.106], [2.921, 2.008, 23.105], [2.599, 5.654, 17.77], [8.17, 2.01, 23.106], [1.776, 3.759, 23.533], [4.216, 3.76, 23.474], [8.05, 7.093, 19.223], [2.348, 9.008, 17.916], [9.418, 2.012, 21.521], [6.519, 0.216, 18.183], [5.219, 9.032, 17.998], [4.218, 7.261, 23.477], [10.833, 7.258, 22.006], [5.585, 3.762, 22.001], [5.313, 0.224, 19.877], [8.096, 3.837, 19.316], [8.001, 1.847, 17.66], [3.982, 5.487, 19.325], [1.446, 5.508, 21.719], [7.072, 7.162, 16.136], [8.761, 2.645, 14.584], [2.779, 0.39, 19.601], [1.445, 2.009, 21.72], [8.89, 8.177, 16.043], [2.808, 3.715, 19.393], [10.551, 0.091, 19.705], [1.777, 7.258, 23.53], [2.922, 9.007, 23.104], [10.834, 3.758, 22.006], [9.87, 6.662, 15.346], [9.467, 7.261, 23.48], [9.467, 0.259, 23.478], [7.792, 9.124, 17.699], [9.21, 9.016, 19.351], [5.585, 0.262, 22.002], [9.421, 4.789, 15.018], [6.696, 9.011, 21.715], [8.026, 0.244, 19.641], [9.418, 5.513, 21.52], [10.524, 5.639, 17.989], [1.151, 4.746, 11.714], [4.517, 1.805, 16.056], [8.912, 2.195, 11.89], [1.228, 3.991, 18.0], [5.775, 6.701, 12.732], [-0.024, 3.896, 13.292], [3.746, 1.292, 14.501], [10.569, 7.344, 19.907], [10.227, 8.503, 17.594], [7.92, 4.514, 16.487], [5.464, 2.015, 18.12], [5.522, 9.917, 10.228], [10.464, 6.147, 11.623], [10.705, 2.078, 18.12], [6.215, 5.361, 15.436], [4.299, 8.16, 14.691], [10.968, 0.574, 16.097], [3.939, 6.779, 13.516], [9.607, 2.078, 16.347], [4.22, 9.917, 13.74], [1.462, 0.358, 18.003], [10.689, 3.75, 16.171]]}, "run_times": ["melt and quench of 2 cells with the learned potential PET-MAD, 64 runs (166 atoms): 2,977 to 4,756 s each on 4 vCPUs (AMD EPYC, Intel Xeon).", "r²SCAN relaxation, 128 runs (166 atoms): 106 to 1,069 s each on 16 vCPUs (AMD EPYC, Intel Xeon).", "HSE06 single point, 4 runs (166 atoms): 467 to 502 s each on 16 vCPUs (AMD EPYC)."]}